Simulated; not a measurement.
{"formula": "La2ZnTiO6", "space_group": "P2_1/c", "property": "point defect", "of": {"defect": "Al on Zn's site"}, "method": {"name": "HSE06 supercell at one k-point, with the atoms held where r²SCAN left them after a search in PBEsol, and corrected for its size", "program": "VASP 6.6.1, with our DFT code for the band gap and the permittivities, and pydefect 0.10.1 for the correction", "known_error": "Twenty donors' levels were 0.13 eV from measured ones on average, but the eight deeper than 0.1 eV were 0.3 off and the worst 1.2."}, "notes": ["Charges from +1 to −1 were calculated, in a supercell of 80 atoms whose images lie 11.1 Å apart. There, at one mean-value k-point, away from Γ, VASP relaxed ten defect structures with PBEsol, and then, with r²SCAN, the best at each charge that the defect held. A relaxation stops, often at its first step in the second functional, once it is predicted to gain under 4 meV more in the first or 8 meV in the second, and that gain is counted. One that runs out of steps may have up to 50 meV left. The size correction (after Kumagai and Oba) uses a static permittivity of 37 to 40 by axis.", "Only the nearest neighbours are listed, so longer bonds may be left out.", "In such a compound of Ti, HSE06's gap may be too wide as well as too narrow, and the levels' depths err with it.", "The remaining notes are on the crystal's structure and ground state.", "In a wide-gap oxide of Ti, V, Nb, Ta, Mo or W, the gap in r²SCAN is typically 0 to 15% below the measured edge of absorption, by our tests."], "caution": "Some of these results are doubtful; see the notes after them.", "structure": {"cell": {"a": 5.568, "b": 5.629, "c": 9.651, "beta": 125.17}, "sites": [["La", "4e", 0.2572, 0.0387, 0.7492], ["Zn", "2a", 0, 0, 0], ["Ti", "2d", 0.5, 0, 0.5], ["O", "4e", 0.1773, 0.0205, 0.2588], ["O", "4e", 0.2628, 0.7023, 0.0421], ["O", "4e", 0.3433, 0.2192, 0.0446]], "relaxed_in": "r²SCAN", "starting_structure": "a measured one from the Crystallography Open Database"}, "values": {"host_band_gap_eV": 4.69, "stable_charges": null, "transition_levels": [{"charges": "+1/0", "above_valence_band_eV": null, "below_conduction_band_eV": null}]}, "ground_state": {"method": "r²SCAN", "program": "our DFT code", "energy_above_hull_meV_per_atom": 0, "magnetic_order": "none"}, "notes_on_the_results": {"notes": ["VASP then ran HSE06 on three of the defect's structures and on the perfect cell, with the atoms held. Those are the states that were stable in r²SCAN or might become so, and the hybrid hasn't tested any other charge. The valence-band top is the perfect cell's highest level, moved by r²SCAN's step from its k-point to the true top, and the gap of 4.7 eV is HSE06's by our DFT code.", "The study in r²SCAN has these doubts. An electron traps itself beside it by 0.75 eV, and in the perfect crystal by 0.64 eV, so the defect hardly binds it, and the energy and levels at a charge of 0 aren't counted. The hybrid ran only on its structures, so a level beside a charge of 0 isn't settled here either.", "As the Fermi level rises through the gap, the defect's charge seems to go from +1 to 0. (+1/0) isn't settled, and came out 3.84 eV above the valence-band top and 0.85 eV below the conduction-band bottom. No negative state was found to be stable in the gap (but no starting structure put a second electron into the first one's distortion).", "Counting from the valence-band top, the study from r²SCAN's energies, in the same gap, has (+1/0) at 3.94 eV. That study's energy at a charge of 0 isn't plain r²SCAN's, whose self-interaction tends to spread a carrier. The trapped electron's energy is taken from its orbital, as calculated in the same structure without that carrier. Not all of that study's levels are settled.", "At a charge of +1, it has 6 O at 1.95 to 1.97 Å, where Zn had 6 O at 2.10 Å. At a charge of 0, with one unpaired electron and 92% of the atoms' spin on one Ti, it has 6 O at 1.91 to 1.97 Å, where Zn had 6 O at 2.10 Å.", "With self-interaction taken out, the study in r²SCAN traps an electron 0.75 eV from the conduction-band bottom, at a charge of 0. Methods can differ by half an eV or more on such a carrier, even on one structure.", "At a charge of −1, r²SCAN's own state would be stable. It is left out, since this method can't put a further electron's energy on the same footing as the trapped first one's, so the defect may well turn negative."]}, "run_times": {"this_property": ["Our DFT code, r²SCAN single point (20 atoms, 36 k-points): 17 s on 4 vCPUs (AMD EPYC).", "Our DFT code, HSE06 single point with band energies (20 atoms, 24 k-points, bands at 5 k-points): 2.1 min on 16 vCPUs (AMD EPYC).", "Our DFT code, r²SCAN single point with band energies (20 atoms, 72 k-points, bands at 4 k-points): 25 s on 4 vCPUs (AMD EPYC).", "Our DFT code, r²SCAN DFPT Γ-point phonons, permittivity and Born charges with their ground state (20 atoms, 36 k-points, further k-points of its own for the field's response): 48 s on 16 vCPUs (AMD EPYC).", "pydefect, finite-size charge corrections, 16 runs: 2 to 4 s each on 4 vCPUs, summing to 35 s.", "Its runs, timed or not, include those on the perfect crystal, and the semilocal search for the defect's structures."]}}